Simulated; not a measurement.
{"subject": "A step of wet etching: the Hf–O bond of Hf(OH)₃–OHf(OH)₃, attacked in water by HF with H₃O⁺, with 3 further water molecules", "context": "The cluster is a free molecule that stands for one site of HfO₂, with no lattice to hold it. A metal starts with at most four neighbours here, fewer than it has in many solids, and so may react far more easily than its film. Its levels include its uptake of water, which is taken to be fast, so they aren't like for like with a nonmetal's. It can take up only the case's own few waters, which it shares with any second metal, so it may still have too few. The etchant is met in acidified HF. Clusters and etchants are crossed systematically, so this needn't be a workable etch, and one step's rate isn't a film's etch rate.", "cluster_smiles": "[OH][Hf]([OH])([OH])[O:2][Hf:1]([OH])([OH])[OH]", "etchant_smiles": "[FH:3].[OH3+]", "numbered_atoms": "1 is the centre, 2 leaves it, and 3 or an atom like it attacks. Protons on N, O, S and halogens are free to move, so the names are of the starting forms.", "total_charge": 1, "method": {"search": "A learned potential (OrbMol-v2), with a correction for the solvent that we fitted to DFT, searched at random for the complexes, intermediates and saddles, with protons passing directly or by way of the other molecules. It kept only paths on which the named etchant breaks the named bond, though a water may bind the centre too, and which leave the cluster's other bonds whole. So an attack by another of the molecules, on another bond or on a capping group may be faster. It also left out structures with a further bridge to a metal, which can be much lower. Most of that search ran on a quicker network that we taught to copy the potential, which then refined the lowest. A second search tried more of the waters on each metal, and other ways of sharing them and their protons, at the minima and saddles of the likelier paths, and a third did so again at those that then seemed to decide the barrier. DFT converged those that seemed clearly lower, and ωB97M-V chose among them. B3LYP-D4 binds each of a metal's ligands about 10 kJ/mol more weakly than ωB97M-V. That, and its liking for H₃O⁺, were then allowed for in choosing those forms, the paths and the side wells. All structures are closed shells, so no path by way of radicals, or of the solid's own electrons and holes, was searched.", "structures_and_vibrations": "B3LYP-D4 in PySCF, in a C-PCM continuum of water with SMD's radii (but at least 2 Å for metals), then converged the lowest candidates, followed each saddle downhill to both its ends by relaxations in short steps, and gave the vibrations, by differences of its forces. Its basis is def2-SVP on H to F, and def2-TZVP on heavier atoms without the main groups' f functions, with diffuse functions on N, chalcogens and halogens. Every structure, vibration and energy here is from DFT or beyond. ", "energies": "Final energies are single points by PySCF, in the def2-TZVPD basis with density fitting, in SMD's continuum of water at 25 °C, with SMD18's radii for Br and I and at least 2 Å for each metal. Elements past Kr have def2's scalar-relativistic core potentials, and there is no other relativity, no spin–orbit coupling and no counterpoise correction. The second continuum is C-PCM, with 1.2 times the van der Waals radii (1.32 Å for H, and at least 2.4 Å for metals) and no surface tensions. The values in a vacuum are on the same structures. There most ions with two or more negative charges don't bind their last electrons, which only the basis holds in. CCSD(T) is a composite estimate of its basis limit in a vacuum, with ωB97M-V's solvation energy added: Hartree–Fock in quadruple zeta, MP2's correlation extrapolated from triple and quadruple zeta (both by PySCF), and Psi4's DLPNO-CCSD(T) less its local MP2 in triple zeta, with its normal cut-offs, but for a tight one on pairs and looser ones on triples. The bases are jun-cc-pV(n+d)Z for H, B to F and Al to Cl, cc-pwCVnZ for the d block, and aug-cc-pwCVnZ less its highest diffuse shell for the heavier p block, with core potentials from Cu on. The d block's outer cores and the heavier p block's d shells are correlated, and other cores are frozen. On 14 small reactions of ours, the local approximation was 0.014 eV (0.6% of their mean size) from canonical CCSD(T) on average, and at most 0.04 eV (3%), and bound every complex a little too weakly.", "charges_and_bond_orders": "Charges, Wiberg's bond orders (both in intrinsic atomic orbitals) and frontier levels are ωB97M-V's in SMD. Atoms are numbered by their lines in that point's own structure, and angles are in degrees.", "free_energies": "A free energy adds to each method's energy the zero-point and thermal terms of a rigid rotor and harmonic oscillator, with Grimme's free-rotor entropy for soft modes, at 1 mol/L. Each state is the lowest arrangement that was found for it, with no symmetry number or entropy of conformers, so values are for one bond. Changes of conformer and of hydrogen bonds, the moves of protons away from an intermediate's centre or within the reactants' and products' complexes, and a metal's uptake of water are all taken to be fast.", "barriers_and_rates": "The barrier is the largest rise in free energy along the path, from the separate reactants, their complex, or any intermediate that is reached before that rise's top. B3LYP-D4, with estimated thermal terms, judges which minima off the path are so reached. But where such a minimum seemed deep enough to raise the barrier, and its way in lay within about 30 kJ/mol of that top, ωB97M-V at 25 °C settles it for all methods. Every method's barrier is along the path that is lowest by ωB97M-V, which needn't be its own lowest. Rates are Eyring's, with no tunnelling or recrossing. The continuum is that of pure water at 25 °C at every temperature, which is a rough stand-in for a hot or concentrated bath, and its own entropy is counted in the energy. Bringing molecules together costs a gas's entropy here, so a barrier from the separate reactants probably grows too fast with temperature, by roughly 15 kJ/mol in 100 K, and these rates give no reliable activation energy."}, "known_errors": "These calculations missed their check against measurements, in every method. On 31 measured rates of molecules in water, ωB97M-V's barriers are 13 kJ/mol (17%) off on average, which is over a hundredfold in rate. It orders 49 of 53 clearly different pairs of molecules' rates rightly, but its differences are about as far off as the measured ones are large. Against 19 etch rates of Si, Ge and their compounds, each taken as one site's barrier, it's 27 kJ/mol (30%) off, and orders only 16 of 21 clear pairs rightly, so it doesn't predict selectivities. Its 22 activation energies are 30 kJ/mol (51%) too low on average. No molecule tested an oxidation, fluoride's attack on Si, or any bond of Si or Ge but Si–O, and nothing tested HfO₂, ZrO₂, a low-k film or any III–V compound but AlN. For metals, ωB97M-V's barriers are 15 kJ/mol (29%) too low on average for eight exchanges on dissolved Al and Ga. Against nine etch rates of metals' oxides they are 44 (54%) too low, and order only 8 of 14 clear pairs rightly. In our own tests, three new searches in place of the one, with an earlier and less thorough way of following them up, moved 102 barriers by 4 kJ/mol (6%) on average, 13 of them by over 10, and by at most 26. Converging and vibrating the structures again in a triple-zeta basis on every atom moved 21 smaller cases' barriers by 1.2 kJ/mol (1.4%) on average, and by at most 4. The forces leave out the grid's response. Adding it, on a finer grid, moved 34 structures' free energies by 0.3 kJ/mol on average (0.4% of a typical barrier), and by at most 3.", "separate_reactants": {"about": "The zero of every level is the cluster alone at 1 mol/L, and the etchant together with its waters at 1 mol/L, each in the continuum. That leaves out the coming together of HF and H₃O⁺ from a dilute bath, whose free energy is +21 kJ/mol by ωB97M-V at 1 mol/L, from three waters round each. Its metal has taken up no more water there, so the other levels include any that it then binds.", "cluster": {"centre": "Hf6", "centre's_charge": 1.86, "centre's_neighbours": [{"atoms": "Hf6–O5", "group": "O(Hf), which leaves", "length_ang": 1.968, "bond_order": 0.92, "charge": -0.86, "hydrogen_bonds_accepted": 0}, {"atoms": "Hf6–O7", "group": "OH", "length_ang": 1.984, "bond_order": 0.88, "charge": -0.87, "hydrogen_bonds_accepted": 0, "angle_from_the_leaving_atom": 113}, {"atoms": "Hf6–O8", "group": "OH", "length_ang": 2.009, "bond_order": 0.8, "charge": -0.87, "hydrogen_bonds_accepted": 1, "angle_from_the_leaving_atom": 103}, {"atoms": "Hf6–O9", "group": "OH", "length_ang": 1.998, "bond_order": 0.85, "charge": -0.88, "hydrogen_bonds_accepted": 0, "angle_from_the_leaving_atom": 109}], "highest_filled_eV": -10.87, "lowest_empty_eV": 0.514}, "etchant_with_its_waters": {"molecules": "HF + H₃O⁺ + 3 H₂O", "highest_filled_eV": -12.274, "imaginary_modes_counted_as_real_per_cm": ["30i"]}}, "mechanism": "binding first: the metal takes a new group, beside its waters or in place of one, and the bond breaks afterwards", "lowest_path_found": [{"point": "the reactants' complex", "molecules": "Hf₂H₁₆O₁₁²⁺ + F⁻", "free_energy_at_25_C_kJ_per_mol": {"ωB97M-V": -167.6, "PBE0-D3(BJ)": -132.7, "r²SCAN-D4": -150.2, "LC-ωPBE-D3(BJ)": -163.3, "ωB97M-V in C-PCM": -203.3}, "energy_without_thermal_terms_by_ωB97M-V_kJ_per_mol": -244.5, "centre": "Hf6", "centre's_charge": 1.78, "centre's_neighbours": [{"atoms": "Hf6–O5", "group": "OH(Hf), which leaves", "length_ang": 2.13, "bond_order": 0.51, "charge": -0.8, "hydrogen_bonds_accepted": 0}, {"atoms": "Hf6–O7", "group": "OH₂", "length_ang": 2.156, "bond_order": 0.49, "charge": -0.72, "hydrogen_bonds_accepted": 0, "angle_from_the_leaving_atom": 80}, {"atoms": "Hf6–O8", "group": "OH", "length_ang": 1.962, "bond_order": 0.99, "charge": -0.8, "hydrogen_bonds_accepted": 0, "angle_from_the_leaving_atom": 161}, {"atoms": "Hf6–O9", "group": "OH₂", "length_ang": 2.29, "bond_order": 0.33, "charge": -0.68, "hydrogen_bonds_accepted": 0, "angle_from_the_leaving_atom": 79}, {"atoms": "Hf6–O11", "group": "OH", "length_ang": 2.014, "bond_order": 0.79, "charge": -0.81, "hydrogen_bonds_accepted": 1, "angle_from_the_leaving_atom": 97}, {"atoms": "Hf6–O13", "group": "OH₂", "length_ang": 2.215, "bond_order": 0.41, "charge": -0.71, "hydrogen_bonds_accepted": 0, "angle_from_the_leaving_atom": 84}]}, {"point": "saddle 1", "what": "Between the two ends of its descents, Hf6–F10 forms.", "unstable_mode_per_cm": "135i", "that_mode_mostly_changes": ["Hf6–F10"], "free_energy_at_25_C_kJ_per_mol": {"ωB97M-V": -124.3, "PBE0-D3(BJ)": -83.8, "r²SCAN-D4": -105.5, "LC-ωPBE-D3(BJ)": -114.9, "ωB97M-V in C-PCM": -155.5}, "energy_without_thermal_terms_by_ωB97M-V_kJ_per_mol": -215.5, "centre": "Hf6", "centre's_charge": 1.8, "centre's_neighbours": [{"atoms": "Hf6–O5", "group": "OH(Hf), which leaves", "length_ang": 2.13, "bond_order": 0.52, "charge": -0.8, "hydrogen_bonds_accepted": 0}, {"atoms": "Hf6–O7", "group": "OH₂", "length_ang": 2.296, "bond_order": 0.34, "charge": -0.68, "hydrogen_bonds_accepted": 0, "angle_from_the_leaving_atom": 79}, {"atoms": "Hf6–O8", "group": "OH", "length_ang": 2.013, "bond_order": 0.78, "charge": -0.81, "hydrogen_bonds_accepted": 1, "angle_from_the_leaving_atom": 101}, {"atoms": "Hf6–O9", "group": "OH₂", "length_ang": 2.235, "bond_order": 0.39, "charge": -0.71, "hydrogen_bonds_accepted": 0, "angle_from_the_leaving_atom": 117}, {"atoms": "Hf6–F10", "group": "F", "length_ang": 2.859, "bond_order": 0.11, "charge": -0.69, "hydrogen_bonds_accepted": 2, "angle_from_the_leaving_atom": 67}, {"atoms": "Hf6–O11", "group": "OH", "length_ang": 1.98, "bond_order": 0.93, "charge": -0.82, "hydrogen_bonds_accepted": 0, "angle_from_the_leaving_atom": 147}, {"atoms": "Hf6–O13", "group": "OH₂", "length_ang": 2.223, "bond_order": 0.42, "charge": -0.69, "hydrogen_bonds_accepted": 0, "angle_from_the_leaving_atom": 74}]}, {"point": "intermediate 1", "what": "an intermediate with the bond whole, and a new group other than water on the metal", "molecules": "Hf₂H₁₄O₁₀F⁺ + H₂O", "free_energy_at_25_C_kJ_per_mol": {"ωB97M-V": -206.0, "PBE0-D3(BJ)": -168.0, "r²SCAN-D4": -184.8, "LC-ωPBE-D3(BJ)": -199.9, "ωB97M-V in C-PCM": -253.3}, "energy_without_thermal_terms_by_ωB97M-V_kJ_per_mol": -289.1, "centre": "Hf6", "centre's_charge": 1.77, "centre's_neighbours": [{"atoms": "Hf6–O5", "group": "OH(Hf), which leaves", "length_ang": 2.176, "bond_order": 0.45, "charge": -0.81, "hydrogen_bonds_accepted": 0}, {"atoms": "Hf6–O7", "group": "OH", "length_ang": 1.959, "bond_order": 0.97, "charge": -0.81, "hydrogen_bonds_accepted": 0, "angle_from_the_leaving_atom": 169}, {"atoms": "Hf6–O8", "group": "OH₂", "length_ang": 2.251, "bond_order": 0.36, "charge": -0.72, "hydrogen_bonds_accepted": 0, "angle_from_the_leaving_atom": 85}, {"atoms": "Hf6–F10", "group": "F", "length_ang": 1.993, "bond_order": 0.68, "charge": -0.58, "hydrogen_bonds_accepted": 0, "angle_from_the_leaving_atom": 89}, {"atoms": "Hf6–O11", "group": "OH₂", "length_ang": 2.252, "bond_order": 0.37, "charge": -0.71, "hydrogen_bonds_accepted": 0, "angle_from_the_leaving_atom": 80}, {"atoms": "Hf6–O13", "group": "OH", "length_ang": 2.041, "bond_order": 0.72, "charge": -0.83, "hydrogen_bonds_accepted": 1, "angle_from_the_leaving_atom": 87}]}, {"point": "saddle 2", "what": "Between the two ends of its descents, Hf6–O5 breaks.", "unstable_mode_per_cm": "78i", "that_mode_mostly_changes": ["O5–Hf6"], "free_energy_at_25_C_kJ_per_mol": {"ωB97M-V": -154.5, "PBE0-D3(BJ)": -112.1, "r²SCAN-D4": -135.2, "LC-ωPBE-D3(BJ)": -144.7, "ωB97M-V in C-PCM": -203.8}, "energy_without_thermal_terms_by_ωB97M-V_kJ_per_mol": -236.1, "centre": "Hf6", "centre's_charge": 1.78, "centre's_neighbours": [{"atoms": "Hf6–O5", "group": "OH(Hf), which leaves", "length_ang": 2.863, "bond_order": 0.12, "charge": -0.81, "hydrogen_bonds_accepted": 1}, {"atoms": "Hf6–O7", "group": "OH", "length_ang": 2.079, "bond_order": 0.63, "charge": -0.86, "hydrogen_bonds_accepted": 1, "angle_from_the_leaving_atom": 84}, {"atoms": "Hf6–O8", "group": "OH", "length_ang": 2.02, "bond_order": 0.83, "charge": -0.87, "hydrogen_bonds_accepted": 0, "angle_from_the_leaving_atom": 161}, {"atoms": "Hf6–F10", "group": "F", "length_ang": 2.011, "bond_order": 0.64, "charge": -0.6, "hydrogen_bonds_accepted": 0, "angle_from_the_leaving_atom": 75}, {"atoms": "Hf6–O11", "group": "OH", "length_ang": 2.059, "bond_order": 0.69, "charge": -0.82, "hydrogen_bonds_accepted": 1, "angle_from_the_leaving_atom": 73}, {"atoms": "Hf6–O12", "group": "OH₂", "length_ang": 2.321, "bond_order": 0.32, "charge": -0.69, "hydrogen_bonds_accepted": 0, "angle_from_the_leaving_atom": 126}, {"atoms": "Hf6–O13", "group": "OH₂", "length_ang": 2.338, "bond_order": 0.31, "charge": -0.72, "hydrogen_bonds_accepted": 0, "angle_from_the_leaving_atom": 58}]}, {"point": "the products' complex", "molecules": "HfH₉O₆⁺ + HfH₇O₅F", "free_energy_at_25_C_kJ_per_mol": {"ωB97M-V": -186.8, "PBE0-D3(BJ)": -149.8, "r²SCAN-D4": -169.1, "LC-ωPBE-D3(BJ)": -181.1, "ωB97M-V in C-PCM": -236.3}, "energy_without_thermal_terms_by_ωB97M-V_kJ_per_mol": -255.9, "centre": "Hf6", "centre's_charge": 1.77, "centre's_neighbours": [{"atoms": "Hf6–O5", "group": "OH₂(Hf), which leaves", "length_ang": 3.998, "bond_order": 0, "charge": -0.72, "hydrogen_bonds_accepted": 0}, {"atoms": "Hf6–O7", "group": "OH", "length_ang": 2.044, "bond_order": 0.72, "charge": -0.82, "hydrogen_bonds_accepted": 1}, {"atoms": "Hf6–O8", "group": "OH₂", "length_ang": 2.24, "bond_order": 0.38, "charge": -0.72, "hydrogen_bonds_accepted": 0}, {"atoms": "Hf6–O9", "group": "OH", "length_ang": 2.075, "bond_order": 0.64, "charge": -0.84, "hydrogen_bonds_accepted": 1}, {"atoms": "Hf6–F10", "group": "F", "length_ang": 1.994, "bond_order": 0.68, "charge": -0.58, "hydrogen_bonds_accepted": 0}, {"atoms": "Hf6–O11", "group": "OH", "length_ang": 2.014, "bond_order": 0.82, "charge": -0.88, "hydrogen_bonds_accepted": 0}, {"atoms": "Hf6–O13", "group": "OH₂", "length_ang": 2.32, "bond_order": 0.32, "charge": -0.69, "hydrogen_bonds_accepted": 0}], "imaginary_modes_counted_as_real_per_cm": ["34i"]}], "barrier": {"at_25_C_kJ_per_mol": {"ωB97M-V": 51.6, "PBE0-D3(BJ)": 55.9, "r²SCAN-D4": 49.6, "LC-ωPBE-D3(BJ)": 55.2, "ωB97M-V in C-PCM": 49.6}, "range_over_the_methods_kJ_per_mol": 6.3, "that_range_as_percent_of_ωB97M-V's_barrier": 12, "by_ωB97M-V_it_runs": "from intermediate 1 to saddle 2", "its_parts_by_ωB97M-V_kJ_per_mol": {"energy_in_a_vacuum": 65.1, "the_continuum": -12.1, "zero_point_energy": -2.9, "thermal_enthalpy": -0.9, "minus_T_times_entropy": 2.4}, "the_same_rise_by_the_structures'_B3LYP-D4_kJ_per_mol": 62.9}, "rates": [{"celsius": 25, "barrier_by_ωB97M-V_kJ_per_mol": 51.6, "log10_of_the_rate_per_second_with_1_mol_per_L_of_etchant_with_its_parts_together": {"ωB97M-V": 3.8, "PBE0-D3(BJ)": 3.0, "r²SCAN-D4": 4.1, "LC-ωPBE-D3(BJ)": 3.1, "ωB97M-V in C-PCM": 4.1}}, {"celsius": 80, "barrier_by_ωB97M-V_kJ_per_mol": 52.1, "log10_of_the_rate_per_second_with_1_mol_per_L_of_etchant_with_its_parts_together": {"ωB97M-V": 5.2, "PBE0-D3(BJ)": 4.5, "r²SCAN-D4": 5.5, "LC-ωPBE-D3(BJ)": 4.6, "ωB97M-V in C-PCM": 5.5}}], "another_path": {"mechanism": "binding first: the metal takes a new group, beside its waters or in place of one, and the bond breaks afterwards", "points": ["the reactants' complex", {"point": "saddle 3", "what": "Between the two ends of its descents, Hf6–F10 forms.", "unstable_mode_per_cm": "147i", "that_mode_mostly_changes": ["Hf6–F10"], "free_energy_at_25_C_kJ_per_mol": {"ωB97M-V": -121.8, "PBE0-D3(BJ)": -82.1, "r²SCAN-D4": -106.9, "LC-ωPBE-D3(BJ)": -109.7, "ωB97M-V in C-PCM": -159.5}, "energy_without_thermal_terms_by_ωB97M-V_kJ_per_mol": -212.3, "centre": "Hf6", "centre's_charge": 1.73, "centre's_neighbours": [{"atoms": "Hf6–O5", "group": "O(Hf), which leaves", "length_ang": 1.976, "bond_order": 0.89, "charge": -0.8, "hydrogen_bonds_accepted": 0}, {"atoms": "Hf6–O4", "group": "OH₂", "length_ang": 2.246, "bond_order": 0.41, "charge": -0.69, "hydrogen_bonds_accepted": 0, "angle_from_the_leaving_atom": 79}, {"atoms": "Hf6–O8", "group": "OH", "length_ang": 2.068, "bond_order": 0.65, "charge": -0.85, "hydrogen_bonds_accepted": 1, "angle_from_the_leaving_atom": 101}, {"atoms": "Hf6–O9", "group": "OH₂", "length_ang": 2.327, "bond_order": 0.31, "charge": -0.69, "hydrogen_bonds_accepted": 0, "angle_from_the_leaving_atom": 156}, {"atoms": "Hf6–F10", "group": "F", "length_ang": 2.799, "bond_order": 0.13, "charge": -0.69, "hydrogen_bonds_accepted": 2, "angle_from_the_leaving_atom": 71}, {"atoms": "Hf6–O11", "group": "OH₂", "length_ang": 2.279, "bond_order": 0.35, "charge": -0.72, "hydrogen_bonds_accepted": 0, "angle_from_the_leaving_atom": 124}, {"atoms": "Hf6–O13", "group": "OH", "length_ang": 2.015, "bond_order": 0.84, "charge": -0.86, "hydrogen_bonds_accepted": 0, "angle_from_the_leaving_atom": 98}], "other_imaginary_modes_counted_as_real_per_cm": ["16i"]}, {"point": "intermediate 2", "what": "an intermediate with the bond whole, and a new group other than water on the metal", "molecules": "Hf₂H₁₄O₁₀F⁺ + H₂O", "free_energy_at_25_C_kJ_per_mol": {"ωB97M-V": -200.7, "PBE0-D3(BJ)": -164.1, "r²SCAN-D4": -183.4, "LC-ωPBE-D3(BJ)": -191.2, "ωB97M-V in C-PCM": -249.6}, "energy_without_thermal_terms_by_ωB97M-V_kJ_per_mol": -285.8, "centre": "Hf6", "centre's_charge": 1.75, "centre's_neighbours": [{"atoms": "Hf6–O5", "group": "O(Hf), which leaves", "length_ang": 1.977, "bond_order": 0.89, "charge": -0.81, "hydrogen_bonds_accepted": 0}, {"atoms": "Hf6–O7", "group": "OH₂", "length_ang": 2.309, "bond_order": 0.32, "charge": -0.73, "hydrogen_bonds_accepted": 0, "angle_from_the_leaving_atom": 86}, {"atoms": "Hf6–O8", "group": "OH", "length_ang": 2.041, "bond_order": 0.74, "charge": -0.85, "hydrogen_bonds_accepted": 1, "angle_from_the_leaving_atom": 93}, {"atoms": "Hf6–O9", "group": "OH₂", "length_ang": 2.323, "bond_order": 0.3, "charge": -0.7, "hydrogen_bonds_accepted": 0, "angle_from_the_leaving_atom": 172}, {"atoms": "Hf6–F10", "group": "F", "length_ang": 2.01, "bond_order": 0.65, "charge": -0.6, "hydrogen_bonds_accepted": 0, "angle_from_the_leaving_atom": 102}, {"atoms": "Hf6–O13", "group": "OH", "length_ang": 2.081, "bond_order": 0.63, "charge": -0.86, "hydrogen_bonds_accepted": 1, "angle_from_the_leaving_atom": 98}]}, {"point": "saddle 4", "what": "Between the two ends of its descents, H17 moves from O3 to O11 and H23 moves from O11 to O5.", "unstable_mode_per_cm": "646i", "that_mode_mostly_changes": ["O11–H23", "O5–H23"], "free_energy_at_25_C_kJ_per_mol": {"ωB97M-V": -158.5, "PBE0-D3(BJ)": -128.5, "r²SCAN-D4": -150.8, "LC-ωPBE-D3(BJ)": -155.6, "ωB97M-V in C-PCM": -208.4}, "energy_without_thermal_terms_by_ωB97M-V_kJ_per_mol": -237.0, "centre": "Hf6", "centre's_charge": 1.77, "centre's_neighbours": [{"atoms": "Hf6–O5", "group": "OH(Hf), which leaves", "length_ang": 2.101, "bond_order": 0.58, "charge": -0.85, "hydrogen_bonds_accepted": 0}, {"atoms": "Hf6–O7", "group": "OH₂", "length_ang": 2.26, "bond_order": 0.36, "charge": -0.72, "hydrogen_bonds_accepted": 0, "angle_from_the_leaving_atom": 82}, {"atoms": "Hf6–O8", "group": "OH", "length_ang": 2.001, "bond_order": 0.87, "charge": -0.85, "hydrogen_bonds_accepted": 0, "angle_from_the_leaving_atom": 162}, {"atoms": "Hf6–O9", "group": "OH", "length_ang": 2.054, "bond_order": 0.7, "charge": -0.82, "hydrogen_bonds_accepted": 1, "angle_from_the_leaving_atom": 90}, {"atoms": "Hf6–F10", "group": "F", "length_ang": 1.993, "bond_order": 0.68, "charge": -0.58, "hydrogen_bonds_accepted": 0, "angle_from_the_leaving_atom": 96}, {"atoms": "Hf6–O13", "group": "OH₂", "length_ang": 2.289, "bond_order": 0.34, "charge": -0.72, "hydrogen_bonds_accepted": 0, "angle_from_the_leaving_atom": 79}], "other_changing_bonds": [{"atoms": "O3–H17", "length_ang": 1.034, "bond_order": 0.64}, {"atoms": "O5–H23", "length_ang": 1.145, "bond_order": 0.47}, {"atoms": "O11–H17", "length_ang": 1.54, "bond_order": 0.19}, {"atoms": "O11–H23", "length_ang": 1.289, "bond_order": 0.36}]}, "intermediate 1", "saddle 2", "the products' complex"], "barrier_at_25_C_kJ_per_mol": {"ωB97M-V": 51.6, "PBE0-D3(BJ)": 55.9, "r²SCAN-D4": 49.6, "LC-ωPBE-D3(BJ)": 55.2, "ωB97M-V in C-PCM": 49.6}}, "net_reaction": {"about": "That bond's reaction with the neutral reagent, between separate molecules in the continuum with no explicit water, each at 1 mol/L but for water, which is pure. Against eight measured equilibria, ωB97M-V's net reactions are 28 kJ/mol (109%) too favourable for the four in which HF replaces a borate's OH, and 6 (47%) off on average for the rest. Against the NBS tables (Wagman et al., J. Phys. Chem. Ref. Data 11, Suppl. 2, 1982), ωB97M-V in SMD hydrates a lone HF 14 kJ/mol (43%) too weakly, and a water 4 kJ/mol (16%) too strongly, which by itself makes the side with HF too high.", "smiles": "F + [OH][Hf]([OH])([OH])[O][Hf]([OH])([OH])[OH] >> [OH][Hf]([OH])([OH])[F] + [OH][Hf]([OH])([OH])[OH]", "free_energy_at_25_C_kJ_per_mol": {"ωB97M-V": -49.7, "PBE0-D3(BJ)": -47.3, "r²SCAN-D4": -50.1, "LC-ωPBE-D3(BJ)": -52.9, "CCSD(T)": -40.8, "ωB97M-V in C-PCM": -46.7}, "energy_without_thermal_terms_by_ωB97M-V_kJ_per_mol": -29.5}, "other_saddles_or_held_points": {"about": "These are the structures' own B3LYP-D4 energies, with no thermal terms, above the reactants' complex. None is on the paths above.", "list": [{"between": ["the products' complex", "an intermediate with the bond whole, and a new group other than water on the metal"], "is_a_saddle": true, "energy_kJ_per_mol": 6.4, "changing_bonds_ang": ["O–Hf 3.01"]}, {"between": ["intermediate 1", "an intermediate with the bond whole, and a new group other than water on the metal"], "is_a_saddle": true, "energy_kJ_per_mol": 17.2, "changing_bonds_ang": ["O–H 1.28", "O–H 1.16", "O–H 1.03", "O–H 1.55"]}, {"between": ["intermediate 2", "an intermediate with the bond whole, and a new group other than water on the metal"], "is_a_saddle": true, "energy_kJ_per_mol": 67.0, "changing_bonds_ang": ["F–H 1.11", "O–H 1.25"]}]}, "starts_in_the_search": 9887, "series": ["M(OH)₃–OM(OH)₃, in which what changes is the element M", "Hf(OH)₃ bound to a metal through O, in which what changes is the group that leaves", "Hf(OH)₃–OHf(OH)₃ with each etchant"], "structures_ang": {"the separate cluster": ["O -1.800 1.002 2.934", "Hf -0.548 -0.175 1.911", "O -1.511 -1.560 0.855", "O 0.728 -0.978 3.224", "O 0.408 0.819 0.498", "Hf 0.603 0.547 -1.441", "O 2.437 0.015 -1.981", "O -0.698 -0.933 -1.832", "O 0.066 2.229 -2.377", "H -2.575 1.449 2.565", "H -1.360 -1.530 -0.115", "H 1.362 -1.684 3.034", "H 3.184 -0.222 -1.414", "H -0.691 -1.492 -2.621", "H 0.396 2.512 -3.241"], "the reactants' complex": ["O 1.636 2.343 -0.340", "Hf 2.074 0.235 0.290", "O 3.922 0.370 -0.479", "O 2.584 0.746 2.157", "O -0.071 0.389 0.702", "Hf -1.752 -0.683 -0.048", "O -2.344 1.324 -0.565", "O -3.566 -1.415 -0.190", "O -2.327 -0.450 2.156", "F -0.668 2.979 -1.045", "O -0.985 -1.096 -1.864", "O 1.455 -0.175 -1.882", "O -0.657 -2.473 0.663", "O 1.803 -1.788 0.561", "H 2.275 2.796 -0.912", "H 4.192 0.317 -1.405", "H 3.180 1.446 2.453", "H -3.159 1.503 -1.058", "H -4.447 -1.511 0.190", "H -1.646 -0.360 2.843", "H -1.165 -1.878 -2.405", "H 0.695 2.614 -0.643", "H 0.359 -2.294 0.651", "H -3.048 -0.977 2.537", "H -1.614 2.077 -0.787", "H 1.532 0.565 -2.503", "H -0.283 1.178 1.225", "H -0.881 -2.806 1.547", "H 2.386 -2.431 0.131", "H 0.521 -0.543 -1.978"], "saddle 1": ["O 2.246 0.614 -1.358", "Hf 0.993 -1.239 -1.616", "O 1.398 -1.394 -3.570", "O 2.426 -2.505 -1.028", "O 0.608 -0.639 0.472", "Hf -0.922 0.567 1.332", "O 0.158 -0.170 3.219", "O -1.598 1.529 -0.303", "O -0.327 2.564 2.143", "F 1.303 2.104 0.402", "O -2.491 0.655 2.537", "O -0.506 0.345 -2.349", "O -1.923 -1.311 0.692", "O -0.682 -2.391 -1.309", "H 1.886 1.272 -0.657", "H 1.040 -0.914 -4.328", "H 3.268 -2.704 -1.460", "H -0.111 0.188 4.081", "H -2.503 1.858 -0.403", "H -0.042 2.612 3.070", "H -2.989 -0.056 2.961", "H 2.481 1.122 -2.149", "H -1.526 -1.795 -0.113", "H 0.487 2.678 1.553", "H 1.120 -0.301 3.261", "H -0.141 1.008 -2.956", "H 1.456 -0.582 0.941", "H -2.889 -1.323 0.614", "H -1.240 -2.649 -2.057", "H -0.979 0.858 -1.622"], "intermediate 1": ["O -1.441 2.225 0.650", "Hf 0.227 1.275 1.309", "O 2.128 0.064 1.555", "O 0.588 2.317 2.958", "O 0.426 0.484 -0.691", "Hf 0.613 -1.524 -1.508", "O 0.395 -3.320 -2.259", "O -0.655 -2.156 0.240", "O 1.649 2.826 0.349", "F 1.567 -0.745 -3.075", "O -1.379 -0.922 -2.368", "O -2.907 0.789 -1.098", "O 2.225 -1.767 -0.279", "O -0.716 -0.361 2.100", "H -1.977 -0.275 -1.870", "H 2.320 -0.291 2.438", "H 1.113 3.067 3.264", "H 0.085 -4.165 -2.598", "H -0.733 -1.491 1.007", "H 2.149 2.581 -0.447", "H -1.947 -1.605 -2.757", "H -1.891 2.935 1.128", "H 2.537 -2.638 0.005", "H -3.591 0.338 -0.580", "H -1.554 -2.461 0.038", "H -2.394 1.332 -0.438", "H 0.257 1.151 -1.374", "H 2.239 -0.698 0.892", "H -1.602 -0.265 2.478", "H 2.267 3.300 0.928"], "saddle 2": ["O 1.610 0.048 -1.288", "Hf -0.458 0.036 -2.193", "O 0.179 -1.546 -3.226", "O -2.172 0.330 -3.149", "O -1.131 -0.824 -0.460", "Hf -0.257 -0.189 2.191", "O 1.544 0.249 1.250", "O -0.038 0.796 3.941", "O -0.584 1.943 -1.047", "F -2.037 -1.095 2.430", "O -1.087 1.519 1.397", "O 0.684 -1.660 3.720", "O 0.227 -2.241 1.181", "O 0.562 1.466 -3.678", "H 2.219 -0.663 -1.538", "H 0.995 -2.060 -3.178", "H -2.573 -0.002 -3.962", "H 1.972 1.080 1.506", "H -0.276 1.734 3.929", "H -1.891 1.916 1.760", "H -0.798 1.840 -0.042", "H 1.632 0.127 -0.260", "H 0.596 -1.422 4.657", "H 0.071 2.650 -1.150", "H 1.487 1.711 -3.506", "H 0.531 -2.616 3.651", "H -2.078 -0.985 -0.338", "H -0.201 -2.026 0.310", "H 0.102 2.290 -3.909", "H 1.167 -2.405 1.001"], "the products' complex": ["O 2.756 -1.156 2.565", "Hf 2.062 -1.209 0.355", "O 2.575 -3.127 0.422", "O 3.800 -0.453 -0.280", "O 0.052 -1.649 1.256", "Hf -2.251 1.238 -0.274", "O -1.907 0.005 1.320", "O -1.397 -0.368 -1.582", "O -0.319 1.983 -0.408", "F -2.964 2.709 0.868", "O -4.033 0.576 -0.938", "O 1.060 -1.128 -1.423", "O -2.482 2.636 -2.112", "O 1.416 0.812 1.025", "H 2.286 -0.578 3.189", "H 2.901 -3.741 1.091", "H 4.025 0.469 -0.462", "H -0.729 -0.990 1.294", "H -1.942 -1.133 -1.820", "H 0.721 1.315 0.443", "H -4.398 0.469 -1.825", "H 2.873 -2.007 3.017", "H -1.721 3.037 -2.563", "H 0.100 2.290 -1.224", "H -2.198 0.201 2.222", "H -0.427 -0.677 -1.528", "H -0.322 -2.528 1.090", "H -3.152 2.456 -2.791", "H 2.085 1.452 1.311", "H 1.530 -0.906 -2.240"], "saddle 3": ["O 1.167 1.407 1.127", "Hf 0.547 1.655 -1.045", "O 2.249 0.560 -1.416", "O 1.366 -1.872 -0.884", "O -0.534 0.022 -1.187", "Hf -0.691 -1.576 -0.034", "O 0.208 2.524 -2.812", "O 0.212 -0.903 1.701", "O -0.037 -3.634 0.835", "F -2.472 0.391 0.857", "O -2.451 -1.994 1.351", "O -1.315 2.411 -0.024", "O -1.655 -2.761 -1.346", "O 1.470 3.683 -0.478", "H 0.831 0.504 1.474", "H 3.117 0.805 -1.065", "H 0.709 -3.640 1.457", "H -2.772 -1.041 1.355", "H 0.130 -1.228 2.607", "H 0.125 -4.361 0.212", "H -1.259 3.109 0.646", "H 0.832 2.076 1.745", "H 1.665 3.970 0.429", "H -2.065 -3.625 -1.206", "H 0.503 3.377 -3.157", "H -1.832 1.622 0.382", "H 1.827 -0.995 -1.094", "H -3.159 -2.539 0.972", "H 1.997 -2.431 -0.405", "H 1.287 4.484 -0.996"], "intermediate 2": ["O 0.553 2.120 1.499", "Hf -0.409 1.751 -0.273", "O 0.143 3.288 -1.416", "O -1.733 0.322 0.842", "O 0.894 0.352 -0.737", "Hf 1.507 -1.311 0.136", "O 2.082 0.026 1.928", "O 0.917 -2.490 -1.421", "O 2.279 -3.086 1.422", "F 3.480 -1.276 -0.245", "O -1.459 -1.567 -2.369", "O -2.202 3.069 0.346", "O -0.186 -1.652 1.298", "O -1.788 1.003 -1.911", "H 0.220 2.686 2.208", "H -0.314 4.064 -1.763", "H -2.572 0.039 0.447", "H 3.103 -3.552 1.205", "H 0.960 -3.457 -1.392", "H 1.671 -3.746 1.792", "H -2.119 4.037 0.320", "H 1.539 0.878 1.879", "H -0.139 -1.903 2.230", "H -1.515 -1.808 -3.306", "H 3.011 0.294 2.005", "H -2.734 2.855 1.130", "H -1.197 -0.525 1.080", "H -0.583 -1.922 -2.055", "H -1.666 0.024 -2.129", "H -1.742 1.486 -2.751"], "saddle 4": ["O 1.148 -1.269 -1.752", "Hf 0.165 -1.763 -0.060", "O -1.834 -1.886 -0.990", "O 0.310 -3.723 -0.046", "O -0.456 0.202 0.270", "Hf 0.543 2.051 0.284", "O 1.226 1.333 -1.747", "O 1.318 3.800 -0.301", "O 2.165 1.187 1.201", "F -0.292 2.739 1.957", "O -2.749 0.427 -0.487", "O -0.837 -2.048 1.986", "O -1.373 2.618 -0.832", "O 1.963 -1.337 1.124", "H 1.703 -1.835 -2.304", "H -2.402 -2.659 -0.848", "H -2.389 -1.024 -0.854", "H 2.136 -0.320 1.215", "H 1.546 4.245 -1.126", "H 3.052 1.573 1.187", "H -0.902 -1.300 2.603", "H 0.116 -4.643 0.160", "H -1.565 0.322 0.014", "H -3.394 0.451 0.236", "H 2.021 1.724 -2.140", "H -0.658 -2.839 2.520", "H -2.082 1.901 -0.764", "H -1.791 3.474 -0.651", "H 1.279 0.332 -1.863", "H 2.030 -1.731 2.008"]}, "run_times": ["search by a learned potential (OrbMol-v2) plus a model of solvation (30 atoms): 1,004 s on 32 vCPUs (AMD EPYC).", "convergence of saddles, with the descents to their ends, by B3LYP-D4 in C-PCM water, in PySCF, 16 runs (30 atoms): 602 to 2,218 s each on 16 vCPUs (AMD EPYC, Intel Xeon).", "relaxation of the lowest candidates by B3LYP-D4 in C-PCM water, in PySCF, 9 runs (30 atoms): 194 to 1,296 s each on 16 vCPUs (AMD EPYC, Intel Xeon).", "search by a learned potential (OrbMol-v2) plus a model of solvation, 6 runs (15 to 30 atoms): 150 to 2,339 s each on 16 vCPUs (AMD EPYC, Intel Xeon).", "vibrations by B3LYP-D4 in C-PCM water, in PySCF, 11 runs (30 atoms): 968 to 1,995 s each on 32 vCPUs (AMD EPYC, Intel Xeon).", "def2-TZVPD single points in PySCF, in four functionals in SMD water, and in ωB97M-V also in C-PCM and a vacuum, 20 runs (30 atoms): 862 to 1,501 s each on 8 vCPUs (AMD EPYC, Intel Xeon).", "relaxed scan of a bond by B3LYP-D4 in C-PCM water, in PySCF (30 atoms): 1,505 s on 16 vCPUs (Intel Xeon).", "relaxation of the lowest candidates by B3LYP-D4 in C-PCM water, in PySCF (15 atoms): 427 s on 8 vCPUs (AMD EPYC).", "vibrations by B3LYP-D4 in C-PCM water, in PySCF (15 atoms): 311 s on 16 vCPUs (AMD EPYC).", "relaxation of the lowest candidates by B3LYP-D4 in C-PCM water, in PySCF, 8 runs (2 to 15 atoms): 12 to 189 s each on 4 vCPUs (AMD EPYC, Intel Xeon).", "vibrations by B3LYP-D4 in C-PCM water, in PySCF, 4 runs (2 to 15 atoms): 7 to 311 s each on 4 vCPUs (AMD EPYC).", "search by a learned potential (OrbMol-v2) plus a model of solvation, 3 runs (2 to 9 atoms): 11 to 290 s each on 4 vCPUs (AMD EPYC).", "def2-TZVPD single points in PySCF, in four functionals in SMD water, and in ωB97M-V also in C-PCM and a vacuum, 5 runs (2 to 15 atoms): 11 to 422 s each on 4 vCPUs (AMD EPYC)."]}